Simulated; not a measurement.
{"formula": "Y3MnO7", "space_group": "C222_1", "property": "a calculation that gave no result", "of": {"calculation": "magnetocrystalline anisotropy", "settings": {"functional": "r2SCAN", "self-consistent": false}}, "method": {"name": "magnetocrystalline anisotropy, for the crystal as relaxed in r²SCAN+U (U = 1.7 eV on Mn)", "program": "dft"}, "notes": ["The remaining notes are on the crystal's structure and ground state.", "In our tests on oxides, the gap in r²SCAN with a U missed measured ones by 0.5 eV on average, and was about as often too wide as too narrow.", "r²SCAN+U can choose the wrong magnetic order, or give one to a crystal that really has none."], "caution": "The crystal's structure or ground state is in some doubt; see the notes after the results.", "structure": {"cell": {"a": 7.492, "b": 10.093, "c": 7.325}, "sites": [["Y", "4a", 0.0325, 0, 0], ["Y", "8c", 0.2286, 0.2727, 0.7555], ["Mn", "4a", 0.488, 0, 0], ["O", "4b", 0, 0.1347, 0.25], ["O", "4b", 0, 0.5637, 0.25], ["O", "4b", 0, 0.8623, 0.25], ["O", "8c", 0.1897, 0.3884, 0.0324], ["O", "8c", 0.1991, 0.3751, 0.4752]], "relaxed_in": "r²SCAN+U (U = 1.7 eV on Mn)", "starting_structure": "a calculated one from the Alexandria database"}, "ground_state": {"method": "r²SCAN+U", "program": "dft", "energy_above_hull_meV_per_atom": 83, "magnetic_order": "ferromagnetic", "kind_of_order_is_decided_in_this_method": false}, "notes_on_the_results": {"notes": ["The anisotropy is not settled, since the spins' response to spin–orbit coupling comes out unstable in second variation. Self-consistent runs, which don't need that response, weren't made. An unstable response may be the method's fault, or the calculated collinear order may be no minimum.", "The remaining notes are on the crystal's structure and ground state.", "The magnetic order is undecided, since the lowest states are too close to rank with confidence.", "The gap depends on the order: in r²SCAN+U and on the same k-points, another state, with opposed spins and no net moment, has a gap that is 0.22 eV wider."]}, "run_times": {"this_calculation": ["r²SCAN single point with force-theorem magnetic anisotropy, stopped by an error, 3 runs (22 atoms, 64 k-points, spin-polarised): 67 to 89 s each on 16 vCPUs (AMD EPYC), summing to 3.8 min.", "r²SCAN single point (22 atoms, 64 k-points, spin-polarised): 95 s on 4 vCPUs (AMD EPYC).", "pymatgen, Ewald sums of magnetic dipoles: 1 s on 4 vCPUs (Intel Xeon).", "Together these used 66 vCPU-minutes."]}}